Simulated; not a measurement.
{"property": "binding of a point defect to a dislocation", "host": "SiC", "host_structure": "4H", "dislocation": "basal 90° Shockley partial", "burgers_vector": "1/3⟨1-100⟩, 1.78 Å long", "line": "⟨11-20⟩", "glide_plane": "(0001)", "core": "Si core", "form": "glide set, with the single-period reconstruction, which in r²SCAN lies 0.08 eV/Å above the lowest form found", "defect": "O in place of C", "series": ["Substitutes for C, and its vacancy, at the basal 90° Shockley partial (Si core; single period) in 4H-SiC, by defect", "O in place of C at the dislocations of 4H-SiC, by dislocation"], "definition": "The defect's energy in the perfect crystal less that at its best place found at the core, each over the same cell without it, so that a positive value means attraction. The defect is defined by the atoms added and removed, and may take any shape. The main value has the Fermi level at the middle of each method's own gap, and on each side the charge that HSE06 makes stable there, among those found. The cores' own bands keep their filling.", "cell": "A periodic cell of 896 atoms, 12.3 Å long along the line, has two straight dislocations of opposite sign, joined by a ribbon of single Shockley stacking fault. Each lies 19 Å from the nearest other, and the cell was strained to cancel its mean stress, except along the line. The two cores are chemically unlike. One dislocation takes the defect.", "method": "Plane-wave PAW DFT in our DFT code, at 0 K, with no vibrations or spin–orbit coupling. Every run has a cutoff of 330 eV (the middle of its fade, and below the program's default for many elements) and Gaussian smearing of 0.01 eV. r²SCAN relaxed the structures, at its own lattice. The values in HSE06 and a dielectric-dependent r²SCAN hybrid (15.1% exact exchange, which is 1/ε∞ in r²SCAN) are single points on those. Each supercell's energy follows our DFT code's search for lower electronic states, magnetic ones included. The reference is a perfect supercell of 896 atoms with the same length along the line. Forces are under 0.02 eV/Å, at the k-point (¼, ¼, ¼). Charged cells have Kumagai and Oba's correction, with r²SCAN's static permittivity (a mean of 10.0), and the two cells are aligned by the potential at the atoms farthest from the cores. A charge counts only where our own test finds its carriers bound to the defect, and not spread through the cell or along a core. A carrier that only a hybrid's own relaxation would trap is missed.", "search": "At the core the learned potential PET-MAD made 56 relaxations, from unlike sites and from random leaps. At each charge of the main search another learned potential relaxed 36 starts. DFT relaxed 26 structures: the lowest of those and some sites picked for their strain or bonding, and at other charges its own lowest and some with a bond opened. The perfect crystal was searched likewise, with 15 in DFT.", "known_errors": "This kind of calculation missed its small check against measurements. In Si, r²SCAN binds neutral O 44% and neutral B 90% more strongly than measured, and neutral Au 53% more weakly, though measurements average over sites. A weaker check of sites, mostly against images of nitride alloys, passed with 9 of 10: in eight cases in GaN, AlN and diamond (four from one experiment) r²SCAN puts the solute on the observed side of the core, as its size alone would, and in GaN it picks the dislocation that gathers more Al, but not the one that gathers more Mg. Binding energies in other hosts, and the charge levels, are unchecked. In 15 repeats, a cell with 1.8 times the atoms changed r²SCAN's binding by 0.025 eV (3%) on average, and by up to 0.08 eV (20%) for a charged dopant in GaAs. In 5, a longer line changed it by 0.016 eV (1%) on average. In 29 random cases, two searches from different seeds, one twice as wide and neither with exchanges of atoms, gave main values within 0.05 eV in 25. For a vacancy and an interstitial in SiC they differed by 0.6 and 0.7 eV (19 and 66%). In 6 cases the energy at some charge differed by over 0.1 eV, so the other charges and the levels are less sure. On 67 bindings in 14 semiconductors, r²SCAN in VASP differed by 0.024 eV (2%) on average, and at most by 0.18 eV (43%), for Cu in InP. That leaves out five in which VASP ended in another spin state, and those in which it gave no value. In 58 tests of r²SCAN, PBEsol and RPBE on small cells, these settings gave forces within 0.5% of those at 600 eV with the default cores.", "doubts": ["Some of these results are doubtful; see the notes after them."], "charge": {"at_the_core": 1, "in_the_perfect_crystal": 2}, "binding_energy_eV": {"r²SCAN": 1.21, "HSE06": 1.01, "dielectric-dependent r²SCAN hybrid": 1.17}, "agreement": "All find attraction. They span 0.20 eV, or 18% of their mean size.", "by_charge": {"+2": {"r²SCAN at the core": "3 Si at 1.77–2.08 Å, 0.0 μB", "r²SCAN in the perfect crystal": "4 Si at 2.00–2.03 Å, 0.0 μB", "binding_eV": {"r²SCAN": 0.72, "HSE06": 0.68}}, "+1": {"r²SCAN at the core": "3 Si at 1.77–2.03 Å, 1.0 μB", "r²SCAN in the perfect crystal": "3 Si at 1.83–1.85 Å, 1.0 μB", "binding_eV": {"r²SCAN": 1.61, "HSE06": 1.56}}, "0": {"r²SCAN at the core": "3 Si at 1.78–1.94 Å, 0.0 μB", "r²SCAN in the perfect crystal": "2 Si at 1.67–1.68 Å, 0.0 μB", "binding_eV": {"r²SCAN": 2.3, "HSE06": 2.2}}, "−1": {"r²SCAN at the core": "2 Si at 1.65–1.67 Å, 1.0 μB, but not stable while the clean core is neutral, so the core itself may hold these carriers", "r²SCAN in the perfect crystal": "not calculated"}, "−2": {"r²SCAN at the core": "2 Si at 1.65–1.66 Å, 0.0 μB, but not stable while the clean core is neutral, so the core itself may hold these carriers", "r²SCAN in the perfect crystal": "leaves electrons in a band"}}, "charge_levels": {"about": "Transitions between the charges that count, in eV above the perfect crystal's valence edge, so with no shallow, hydrogen-like ones. HSE06 has only the charges that r²SCAN makes stable in or near its gap, at the core or in the crystal. The core's are given only within the window in which the clean core stays neutral, as judged by the clean array's bands and by opening a bond to trap two carriers.", "r²SCAN": {"crystal's_gap": 2.61, "in_the_perfect_crystal": {"+2/+1": 1.7, "+1/0": 1.97}, "window": [0.51, 2.07], "at_the_core": {"+2/+1": 0.82, "+1/0": 1.28}, "binding_eV_with_the_Fermi_level_at_the_window's_ends": [0.72, 2.3]}, "HSE06": {"crystal's_gap": 3.14, "in_the_perfect_crystal": {"+2/+1": 2.12, "+1/0": 2.33}, "window": [0.76, 2.61], "at_the_core": {"+2/+1": 1.24, "+1/0": 1.68}, "binding_eV_with_the_Fermi_level_at_the_window's_ends": [0.68, 2.2]}}, "by_place": {"about": "r²SCAN's binding at each unlike place that it relaxed, with the charge 0 there and in the perfect crystal. It leaves out 1 where the defect didn't hold that charge or the other dislocation changed, which may be lower. The crystal has hexagonal and cubic sites, and the reference is the lower, so a place of the other sort includes their difference.", "columns": ["x from the core's middle (Å)", "y", "the clean site's volume (% over the crystal's)", "nearest atoms", "binding (eV)"], "rows": [[2.0, -0.1, 0.5, "3 Si at 1.78–1.94 Å", 2.3], [-2.2, 0.0, -0.3, "3 Si at 1.75–1.99 Å", 2.28], [-1.1, -0.5, -0.3, "2 Si at 1.65–1.67 Å", 2.13], [0.3, 0.5, 0.5, "3 Si at 1.70–1.91 Å", 1.82], [0.4, 5.2, -4.9, "3 Si at 1.86–1.88 Å", 0.59], [6.9, -10.6, 0.0, "2 Si at 1.67–1.68 Å", 0.12, "between the dislocations"]]}, "structures_in_r²SCAN": {"about": "Of the main states. Atoms are given in Å from the guest, with z along the line, and at the core y normal to (0001). The crystal's nearest neighbours are 1.89 Å apart. A Löwdin charge depends on its basis, and suits only a comparison of the two places.", "clean_core": {"period_ang": 3.08, "in_6.16_ang_of_line": {"rings_of_3_4_5_or_7_atoms": {"5": 2, "7": 6}, "atoms_without_their_four_usual_neighbours": {"Si bonded to 3 C and 1 Si": 4}}, "shortest_and_longest_bonds_ang": {"Si–C": [1.84, 2.02], "Si–Si": [2.39, 2.39]}, "least_and_greatest_bond_angle_deg": [95, 134]}, "at_the_core": {"ang_from_the_core's_middle": 2.1, "side": "level with its middle", "clean_site's_Voronoi_volume_percent_over_the_crystal's": 0.5, "clean_site's_neighbours": {"Si": 4}, "electron's_potential_energy_at_the_clean_site_over_the_far_atoms'_eV": 0.0, "nearest_atoms": "3 Si at 1.77–2.03 Å", "ang_off_its_site": 0.42, "host_atoms_that_moved_over_0.3_bonds": 0, "Lowdin_charge_e": -0.72, "moment_added_to_the_cell_muB": 1.0, "guest's_Hirshfeld_moment_muB": 0.03, "charge_correction_eV": 0.07, "atoms": ["O 0.00 0.00 0.00", "Si -0.99 0.76 1.25", "Si 1.66 0.64 -0.13", "Si -0.65 -1.92 -0.09", "Si -1.25 0.84 -2.08", "C 1.15 -2.51 -0.10", "C -0.19 0.03 2.79", "C 2.43 -0.03 1.39", "C 2.34 -0.03 -1.69", "C 1.73 2.50 -0.13", "C -0.83 2.60 1.39", "Si 2.14 -1.92 1.44", "C -0.85 2.60 -1.69", "C -1.67 -2.35 1.45", "Si -3.16 0.74 0.10", "C -1.67 -2.31 -1.62", "Si 2.11 -1.92 -1.66", "Si 1.59 0.63 2.91", "C -0.23 0.03 -3.37"]}, "in_the_perfect_crystal": {"nearest_atoms": "4 Si at 2.00–2.03 Å", "ang_off_its_site": 0.01, "host_atoms_that_moved_over_0.3_bonds": 0, "Lowdin_charge_e": -0.68, "moment_added_to_the_cell_muB": 0.0, "charge_correction_eV": 0.29, "atoms": ["O 0.00 0.00 0.00", "Si -0.94 0.66 -1.63", "Si -0.94 0.66 1.63", "Si 1.89 0.66 0.00", "Si 0.00 -2.03 0.00", "C -0.88 2.49 -1.52", "C -0.88 2.49 1.52", "C 1.76 2.49 0.00", "C -2.65 -0.01 -1.52", "C -2.65 -0.01 1.52", "C 0.01 -0.01 -3.06", "C 2.65 -0.01 -1.54", "C 2.65 -0.01 1.54", "C 0.01 -0.01 3.06", "C -0.88 -2.51 -1.54", "C -0.88 -2.51 1.54", "C 1.78 -2.51 0.00"]}}, "notes_on_the_results": {"doubts": ["With the guest replaced by C again, the dislocation relaxed up to 0.33 eV below the clean cell in r²SCAN. In every method such a fall is taken off the binding of each state whose core has changed in that way, which the main one's hasn't. A state that is only about halfway there is unsure by the whole fall, and a level includes any difference between its two charges' falls."]}, "run_times": ["r²SCAN relaxation of the host alone in the dipole's cell, with a search for lower electronic states, in our DFT code (896 atoms): 529 s on 32 vCPUs (AMD EPYC).", "a search of a defect's sites and shapes, with the learned potential PET-MAD, 2 runs (896 atoms): 342 to 713 s each on 16 vCPUs (AMD EPYC).", "r²SCAN relaxation of the defect in the dipole's cell, with a search for lower electronic states, in our DFT code, 26 runs (896 atoms): 33 to 106 s each on one H100.", "relaxations with a learned potential, and not DFT, 9 runs (896 atoms): 7 to 23 s each on one shared H100.", "r²SCAN relaxation of the host after the guest has left, in the dipole's cell, with a search for lower electronic states, in our DFT code, 5 runs (896 atoms): 670 to 894 s each on 32 vCPUs (AMD EPYC, Intel Xeon).", "r²SCAN relaxation of the host after the guest has left, in the dipole's cell, with a search for lower electronic states, in our DFT code, 2 runs (896 atoms): 32 to 40 s each on one H100.", "HSE06 single point of the defect in the dipole's cell, with a search for lower electronic states, in our DFT code, 5 runs (896 atoms): 59 to 72 s each on one H100.", "HSE06 single point of the host alone in the dipole's cell, with a search for lower electronic states, in our DFT code (896 atoms): 61 s on one H200.", "HSE06 single point of the host after the guest has left, in the dipole's cell, with a search for lower electronic states, in our DFT code, 2 runs (896 atoms): 63 to 64 s each on one H100.", "r²SCAN relaxation of carriers that the clean core traps, in the dipole's cell, with a search for lower electronic states, in our DFT code, 2 runs (896 atoms): 951 to 1,239 s each on 32 vCPUs (AMD EPYC).", "HSE06 single point of carriers that the clean core traps, in the dipole's cell, with a search for lower electronic states, in our DFT code (896 atoms): 58 s on one H100.", "dielectric-dependent r²SCAN hybrid single point of the defect in the dipole's cell, with a search for lower electronic states, in our DFT code (896 atoms): 99 s on one H100.", "dielectric-dependent r²SCAN hybrid single point of the host alone in the dipole's cell, with a search for lower electronic states, in our DFT code (896 atoms): 83 s on one H100.", "r²SCAN relaxation of the host alone in the perfect supercell, with a search for lower electronic states, in our DFT code (896 atoms): 455 s on 32 vCPUs (AMD EPYC).", "r²SCAN relaxation of the defect in the perfect supercell, with a search for lower electronic states, in our DFT code, 15 runs (896 atoms): 647 to 1,820 s each on 32 vCPUs (AMD EPYC, Intel Xeon).", "HSE06 single point of the defect in the perfect supercell, with a search for lower electronic states, in our DFT code, 2 runs (896 atoms): 59 to 62 s each on one H200.", "HSE06 single point of the host alone in the perfect supercell, with a search for lower electronic states, in our DFT code (896 atoms): 61 s on one H200.", "HSE06 single point of the defect in the perfect supercell, with a search for lower electronic states, in our DFT code (896 atoms): 65 s on one H100.", "dielectric-dependent r²SCAN hybrid single point of the defect in the perfect supercell, with a search for lower electronic states, in our DFT code (896 atoms): 83 s on one H200.", "dielectric-dependent r²SCAN hybrid single point of the host alone in the perfect supercell, with a search for lower electronic states, in our DFT code (896 atoms): 88 s on one H100."]}